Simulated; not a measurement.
{"formula": "NiF3", "space_group": "C2/m", "property": "altermagnetism and spin splitting", "method": {"name": "r²SCAN+U+rVV10 (U = 2.4 eV on Ni)", "program": "dft", "known_error": "Its classing of a given order agreed with a second analysis for all 137 antiferromagnets in our tests, so it is as sure as the calculated order and structure."}, "notes": ["The remaining notes are on the crystal's structure and ground state.", "In our tests on five chlorides and bromides, the gap in r²SCAN with a U was up to 1.5 eV too narrow. We have tested no fluoride, whose gap may be several eV too narrow.", "r²SCAN+U+rVV10 can choose the wrong magnetic order, or give one to a crystal that really has none."], "caution": "The crystal's structure or ground state is in some doubt; see the notes after the results.", "structure": {"cell": {"a": 5.097, "b": 8.31, "c": 4.79, "beta": 114.58}, "sites": [["Ni", "4g", 0, 0.1675, 0], ["F", "4i", 0.2215, 0, 0.2314], ["F", "8j", 0.2472, 0.3189, 0.2284]], "relaxed_in": "r²SCAN+U+rVV10 (U = 2.4 eV on Ni)", "starting_structure": "a guess, made by putting other elements into a known structure and scaling its cell"}, "values": {"is_altermagnet": false, "largest_spin_moment_within_a_sphere_μB": 0.94}, "ground_state": {"method": "r²SCAN+U+rVV10", "program": "dft", "energy_above_hull_meV_per_atom": 79, "magnetic_order": "antiferromagnetic"}, "notes_on_the_results": {"notes": ["In the calculated order, spins are parallel out to 2.78 Å, and opposed in all of the Ni–Ni pairs at 2.89 Å. The real crystal's pattern can be another.", "It isn't an altermagnet, since a translation takes one spin's atoms to the other's, which makes the two spins' bands the same at every k-point. None of the orders that were searched is one.", "The remaining notes are on the crystal's structure and ground state.", "The crystal lies 79 meV per atom above another structure of this formula, one from the Materials Project in space group R-3."]}}